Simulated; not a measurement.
{"formula": "Ba8In8O19", "space_group": "Cm", "property": "point defect", "of": {"defect": "O vacancy", "site": ["O", "4b", 0.2162, 0.1133, 0.2605]}, "method": {"name": "DD-RSH-CAM supercell at one k-point, with the atoms held where r²SCAN left them after a search in PBEsol, and corrected for its size", "program": "VASP 6.6.1, with our DFT code for the band gap and the permittivities, and pydefect 0.10.1 for the correction", "known_error": "Seven anion vacancies' levels were 0.2 eV from measured ones on average."}, "notes": ["The remaining notes are on the crystal's structure and ground state.", "The gap of an oxide of Zn, Cd, In or tetravalent Sn in r²SCAN is often half the real one."], "caution": "Some of these results are doubtful; see the notes after them.", "structure": {"cell": {"a": 8.632, "b": 16.593, "c": 8.498, "beta": 91.66}, "sites": [["Ba", "4b", 0, 0.1372, 0], ["Ba", "4b", -0.0008, 0.36, 0.5024], ["Ba", "4b", 0.0183, 0.3614, 0.9884], ["Ba", "4b", 0.0235, 0.1454, 0.4871], ["In", "2a", 0.2398, 0, 0.7801], ["In", "2a", 0.3007, 0, 0.2261], ["In", "2a", 0.7503, 0, 0.3308], ["In", "2a", 0.8013, 0, 0.6852], ["In", "4b", 0.2585, 0.2526, 0.2419], ["In", "4b", 0.2576, 0.2527, 0.7441], ["O", "2a", 0.0053, 0, 0.8278], ["O", "2a", 0.365, 0, 0.9926], ["O", "2a", 0.5077, 0, 0.3554], ["O", "4b", 0.0074, 0.2412, 0.7469], ["O", "4b", 0.008, 0.2595, 0.2471], ["O", "4b", 0.2162, 0.1133, 0.2605], ["O", "4b", 0.2198, 0.3883, 0.7602], ["O", "4b", 0.2604, 0.2583, 0.4926], ["O", "4b", 0.2619, 0.243, 0.9933], ["O", "4b", 0.275, 0.1144, 0.702], ["O", "4b", 0.2832, 0.39, 0.2181]], "relaxed_in": "r²SCAN", "starting_structure": "a calculated one from the Materials Project"}, "values": {"host_band_gap_eV": 3.41, "stable_charges": [2, 1, 0, -2], "further_charges_may_be_stable": true, "transition_levels": [{"charges": "+2/+1", "above_valence_band_eV": 0.89, "below_conduction_band_eV": 2.52}, {"charges": "+1/0", "above_valence_band_eV": 1.49, "below_conduction_band_eV": 1.93}, {"charges": "0/-2", "above_valence_band_eV": 3.08, "below_conduction_band_eV": 0.33}]}, "ground_state": {"method": "r²SCAN", "program": "our DFT code", "energy_above_hull_meV_per_atom": 15, "magnetic_order": "none"}, "notes_on_the_results": {"notes": ["Charges from +2 to −2 were calculated, in a supercell of 105 atoms whose images lie 12.3 Å apart. There, at one mean-value k-point, away from Γ, VASP relaxed 17 defect structures with PBEsol, and then, with r²SCAN, the best at each charge that the defect held. A relaxation stops, often at its first step in the second functional, once it is predicted to gain under 4 meV more in the first or 8 meV in the second, and that gain is counted. One that runs out of steps may have up to 50 meV left. The size correction (after Kumagai and Oba) uses a static permittivity of 13.6 to 19.7 by axis. Of three sites it is on the one that is lowest at a charge of 0, by 0.26 and 1.12 eV in PBEsol. Its other charges were started only there, and on another site its levels may differ. Of the eleven sites that O has, only three were calculated.", "VASP then ran DD-RSH-CAM on five of the defect's structures and on the perfect cell, with the atoms held. Those are the states that were stable in r²SCAN or might become so, and the hybrid hasn't tested any other charge. The valence-band top is the perfect cell's highest level, moved by r²SCAN's step from its k-point to the true top, and the gap of 3.4 eV is DD-RSH-CAM's by our DFT code. DD-RSH-CAM's share of exact exchange falls from 100% at short range to 23% at long range, which is the inverse of the crystal's electronic permittivity, and is half way between at 0.4 Å.", "As the Fermi level rises through the gap, the defect's charge goes from +2 to +1, then 0, then −2. (+2/+1) lies 0.89 eV above the valence-band top and 2.52 eV below the conduction-band bottom. (+1/0) lies 1.49 eV above the valence-band top and 1.93 eV below the conduction-band bottom. (0/−2) lies 3.08 eV above the valence-band top and 0.33 eV below the conduction-band bottom. It takes more than one electron at once, but there the charge −1 lies 0.08 eV higher, so near that a negative U isn't shown.", "Counting from the valence-band top, the study from r²SCAN's energies, in HSE06's gap of 2.5 eV, has (+2/+1) at 0.30 eV; (+1/0) at 0.91 eV; (0/−2) at 2.31 eV. That puts (+2/+1) 2.21 eV, (+1/0) 1.60 eV and (0/−2) 0.20 eV below HSE06's conduction-band bottom.", "At a charge of 0, its 2 nearest In (at first 2.04 to 2.35 Å away) move by up to 0.2 Å outwards and 0.1 Å inwards. At a charge of +1, with one unpaired electron and 56% of the atoms' spin on one In and one O, its 2 nearest In (at first 2.04 to 2.35 Å away) move by up to 0.3 Å outwards. At a charge of −2, its 2 nearest In (at first 2.04 to 2.35 Å away) move by up to 0.2 Å outwards and 0.2 Å inwards. At a charge of +2, its 2 nearest In (at first 2.04 to 2.35 Å away) move about 0.3 Å outwards.", "At a charge of +2, DD-RSH-CAM leaves a force of 0.7 eV/Å, net of any in the perfect cell, on an atom, so that state might gain up to some tenths of an eV by relaxing.", "In the study in r²SCAN, the last hole at a charge of +2 is bound hardly more deeply, if at all, than one that traps itself in the perfect crystal, which gains 0.62 eV with its self-interaction avoided. So it may belong or pass to the host, and that charge may not be stable. In our tests on nine oxides of Zn, Cd or main-group metals, DD-RSH-CAM's gap was always wider than the measured one, by 0.7 eV on average. So this gap may be too wide, and levels may lie nearer one edge or both than is given."]}, "run_times": {"this_property": ["Our DFT code, r²SCAN DFPT permittivity and Born charges with their ground state (35 atoms, 32 k-points, further k-points of its own for the field's response): 84 s on 16 vCPUs (AMD EPYC).", "Our DFT code, RPA@r²SCAN dielectric matrix at one q-point with its ground state (35 atoms, 1 k-point, 2,538 empty bands, 100 eV screening cutoff): 79 s on 16 vCPUs (AMD EPYC).", "Our DFT code, DD-RSH-CAM single point (35 atoms, 3×3×3 k-mesh): 6.5 min on 32 vCPUs (AMD EPYC).", "Our DFT code, DD-RSH-CAM's screened stand-in single point with band energies (35 atoms, 3×3×3 k-mesh, bands at 3 k-points): 8.0 min on 32 vCPUs (AMD EPYC).", "Our DFT code, r²SCAN single point (35 atoms, 16 k-points): 36 s on 4 vCPUs (AMD EPYC).", "Our DFT code, HSE06 single point with band energies (35 atoms, 3×3×3 k-mesh, bands at 3 k-points): 5.3 min on 32 vCPUs (AMD EPYC).", "Our DFT code, r²SCAN single point with band energies (35 atoms, 32 k-points, bands at 4 k-points): 23 s on 16 vCPUs (AMD EPYC).", "Our DFT code, r²SCAN DFPT Γ-point phonons, permittivity and Born charges with their ground state (35 atoms, 32 k-points, further k-points of its own for the field's response): 4.5 min on 16 vCPUs (AMD EPYC).", "pydefect, finite-size charge corrections, 20 runs: 2 to 3 s each on 4 vCPUs, summing to 54 s.", "Its runs, timed or not, include those on the perfect crystal, and the semilocal search for the defect's structures."]}}